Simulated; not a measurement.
{"formula": "NaNi4(CO3)3(OH)3·3H2O", "space_group": "P6_3", "property": "Bader charges", "method": {"name": "r²SCAN+U+rVV10 (U = 2.4 eV on Ni), with Bader's analysis of the density", "program": "our DFT code", "known_error": "In our tests on over 100 crystals, our DFT code's and VASP's mean charges of an element differed by 0.01 e in the median, and by about 0.3 e at most, in perchlorates, where our DFT code's match a calculation with all the electrons."}, "notes": ["A Bader charge is not an oxidation state: in a salt it's usually smaller, and in an alloy it also counts how the atoms share the space.", "Our own script averages the atoms' charges, and gives any maximum of the density on a bond between two like atoms of a non-metal or metalloid to those atoms.", "The remaining notes are on the crystal's structure and ground state.", "In our tests on oxides of divalent Mn or Ni, the gap in r²SCAN with a U was mostly too narrow, by up to 1.8 eV.", "r²SCAN+U+rVV10 can choose the wrong magnetic order, or give one to a crystal that really has none."], "structure": {"cell": {"a": 10.271, "c": 6.052}, "sites": [["Na", "2a", 0, 0, -0.0029], ["Ni", "2b", "1/3", "2/3", 0.2364], ["Ni", "6c", 0.0024, 0.4878, 0.1247], ["H", "6c", 0.0283, 0.2396, 0.2193], ["H", "6c", 0.083, 0.8048, 0.2434], ["H", "6c", 0.1628, 0.4437, 0.4415], ["C", "6c", 0.2175, 0.7816, 0.8669], ["O", "6c", 0.086, 0.4217, 0.8662], ["O", "6c", 0.0923, 0.1965, 0.2492], ["O", "6c", 0.139, 0.5187, 0.3892], ["O", "6c", 0.1369, 0.7343, 0.6934], ["O", "6c", 0.1823, 0.702, 0.0453]], "relaxed_in": "r²SCAN+U+rVV10 (U = 2.4 eV on Ni)", "starting_structure": "a measured one from the Crystallography Open Database"}, "values": {"mean_charges_e": {"Na": 0.89, "Ni": 1.38, "H": 0.61, "C": 2.36, "O": -1.27}, "mean_basin_volumes_Å3": {"Na": 7.7, "Ni": 8.9, "H": 1.9, "C": 3.4, "O": 13.7}}, "ground_state": {"method": "r²SCAN+U+rVV10", "program": "our DFT code", "energy_above_hull_meV_per_atom": 6, "magnetic_order": "antiferromagnetic"}, "run_times": {"this_property": ["Our DFT code, r²SCAN+U+rVV10 single point with Bader charges (64 atoms, 96 k-points, spin-polarised): 3.4 min on 16 vCPUs (AMD EPYC)."]}}